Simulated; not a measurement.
{"formula": "C18H10N2O2S2", "space_group": "Cc", "property": "spin–orbit splittings at the band edges", "method": {"name": "r²SCAN with spin–orbit coupling", "program": "dft", "known_error": "In our tests on 11 semiconductors with no atom heavier than tellurium, r²SCAN's split-off energies were typically 5% under the measured ones (in Carrier and Wei, arXiv:cond-mat/0403409), while its gaps are usually too narrow, and its spin splittings have had only one test against measurement (Sakano et al., arXiv:1205.3005)."}, "notes": ["The bands, and so the gap, were made self-consistent with spin–orbit coupling, with no atom moved.", "Coordinates of k are in the reciprocal axes of the conventional cell."], "caution": "The crystal's structure or ground state is in some doubt; see the notes after the results.", "structure": {"cell": {"a": 7.976, "b": 24.107, "c": 7.188, "beta": 92.46}, "sites": [["C", "4a", 0, 0.0054, 0], ["C", "4a", 0.0271, 0.0958, 0.5072], ["C", "4a", 0.0376, 0.3046, 0.2551], ["C", "4a", 0.1693, 0.0097, 0.0628], ["C", "4a", 0.1619, 0.4929, 0.8733], ["C", "4a", 0.1954, 0.0911, 0.566], ["C", "4a", 0.2055, 0.1654, 0.1025], ["C", "4a", 0.2083, 0.2186, 0.8001], ["C", "4a", 0.2323, 0.4548, 0.3999], ["C", "4a", 0.2421, 0.0645, 0.095], ["C", "4a", 0.2636, 0.0383, 0.5923], ["C", "4a", 0.2616, 0.4463, 0.9078], ["C", "4a", 0.2944, 0.1878, 0.9379], ["C", "4a", 0.2937, 0.2352, 0.6447], ["C", "4a", 0.3988, 0.4478, 0.4623], ["C", "4a", 0.4299, 0.4521, 0.9719], ["C", "4a", 0.464, 0.1773, 0.9158], ["C", "4a", 0.469, 0.3925, 0.4904], ["H", "4a", 0.0375, 0.3452, 0.5211], ["H", "4a", 0.0329, 0.4877, 0.8244], ["H", "4a", 0.0776, 0.2293, 0.8155], ["H", "4a", 0.1006, 0.1923, 0.1329], ["H", "4a", 0.1698, 0.3129, 0.2365], ["H", "4a", 0.1562, 0.4182, 0.373], ["H", "4a", 0.2308, 0.2595, 0.5356], ["H", "4a", 0.2731, 0.1274, 0.5893], ["H", "4a", 0.2922, 0.1615, 0.2232], ["H", "4a", 0.3948, 0.0345, 0.6357], ["O", "4a", 0.3889, 0.072, 0.1484], ["O", "4a", 0.391, 0.3497, 0.4559], ["N", "4a", 0.1355, 0.1099, 0.0634], ["N", "4a", 0.4547, 0.2231, 0.6189], ["S", "4a", 0.1937, 0.3784, 0.878], ["S", "4a", 0.4205, 0.3422, 0.9685]], "relaxed_in": "r²SCAN+rVV10", "starting_structure": "a measured one from the Crystallography Open Database"}, "values": {"r²SCAN_gap_without_the_coupling_eV": 1.84, "r²SCAN_gap_with_the_coupling_eV": 1.84, "valence_top_at": "zone-boundary point k = (0.5, 0.5, 0)", "conduction_bottom_at": "Γ", "valence_spin_splitting_meV": 0, "valence_spin_splitting_coefficient_α_eV_Å": "under 0.05", "conduction_spin_splitting_meV": 0, "conduction_spin_splitting_coefficient_α_eV_Å": "under 0.05"}, "ground_state": {"method": "r²SCAN+rVV10", "program": "dft", "energy_above_hull_meV_per_atom": 210, "magnetic_order": "none"}, "notes_on_the_results": {"notes": ["Without the coupling, neither edge is a threefold level that lies clear of the other bands, so no split-off energy is given.", "Spins at the valence edge: the band's two branches lie within 1 meV of each other. Near the zone-boundary point k = (0.5, 0.5, 0) they have no splitting that is linear in k, or one with a coefficient under 0.05 eV Å.", "Spins at the conduction edge: the band's two branches lie within 1 meV of each other. Near Γ they have no splitting that is linear in k, or one with a coefficient under 0.05 eV Å.", "The remaining notes are on the crystal's structure and ground state.", "In our tests on crystals of molecules, so narrow a gap in r²SCAN+rVV10 was typically 25 to 40% narrower than HSE06's, which may itself be too narrow."]}, "run_times": {"this_property": ["r²SCAN single point, 2 runs (68 atoms): 14 s (15 k-points) and 60 s (60 k-points) on 16 vCPUs (Intel Xeon).", "r²SCAN single point with band energies, 2 runs (68 atoms, 15 k-points): 58 s (bands at 51 k-points) and 64 s (bands at 31 k-points) on 16 vCPUs (Intel Xeon).", "r²SCAN+SOC single point with band energies (68 atoms, 15 k-points, with a search for the band edges over many further k-points): 5.5 min on 16 vCPUs (Intel Xeon).", "Together these used 2.4 vCPU-hours."]}}